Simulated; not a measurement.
{"film": "Rh", "face": "Rh(111)", "precursor": "Rh(cod)Cp", "co_reactants": ["O2", "H2"], "abbreviations": {"cod": "1,5-cyclooctadiene, C8H12", "CpH": "cyclopentadiene, C5H6", "Cp": "cyclopentadienyl, C5H5"}, "about": "A calculated cycle of thermal atomic layer deposition (ALD), in growth on one face of the film itself, so it says nothing of nucleation on another material. Its values are calculated, and use a measurement only where they say so. The precursor and the process may never have been tried, and volatility wasn't calculated. * marks an adsorbed species, (g) a gas and (s) a solid. Formulas show which atoms are joined, and no multiple bonds.", "caveat": "In rev-vdW-DF2's tests of this slab with Cl, CO and an adatom, a finer k-mesh than the energies' moved an energy of adsorption by up to 0.01 eV (0.6%), a wider cell (where the site was the same) by 0.04 eV (2.1%), and more held layers by 0.06 eV (3.0%), where the percentages are of those energies' mean size. The clean slab has no moment in rev-vdW-DF2, but r²SCAN+rVV10 has a magnetic state that is 3 meV an atom lower, which isn't used.", "series": ["Thermal ALD on Rh(111) with O2 and then H2, in which the metal's precursor changes", "Thermal ALD on Rh(111) from Rh(cod)Cp, in which the co-reactant changes", "Thermal ALD from Rh(cod)Cp and O2 and then H2, in which the film or its face changes"], "conditions": "Rh(cod)Cp at 10 Pa for 2 s, then O2 at 100 Pa for 10 s, then H2 at 100 Pa for 10 s, each followed by 5 s in vacuum.", "method": {"slab": "The slab was cut from the crystal at rev-vdW-DF2's lattice (a = 3.811 Å), and is 6.6 Å thick, with its lowest 50% of atoms held.", "dft": "Plane-wave PAW DFT in our DFT code. Each adsorbed fragment and each step was calculated alone on a slab about 11 to 14 Å wide. Learned potentials proposed poses and paths, and rev-vdW-DF2 gave the structures and the adsorbates' harmonic vibrations. r²SCAN+rVV10, optB88-vdW and RPBE are single points on those. optB88-vdW is close kin to rev-vdW-DF2, so their agreement shows little. RPBE has no dispersion, and can leave a molecule unbound on those structures, which acts as a false barrier to its landing, so its kinetics means little for bulky precursors. r²SCAN+rVV10 would make this slab a magnet, so for states with a moment it ran without spin, and rev-vdW-DF2's change with spin was added. ", "network": "The steps were listed by rule: the loss of each ligand, the scissions of small fragments, chosen transfers of H and of ligands, and the ways to volatile products. A step outside that list may be faster. A metal complex or silane that any of our cycles doses is taken only in the pose in which it lands, even where a step makes it on the face. Some have a form that is lower by 0.2 to about 2 eV, so such a step can be far too slow. A larger ligand breaks down only by the one or two routes that a rough search with the learned potential PET-MAD found easiest, and takes H in one order. That choice matters: for one Ru precursor, adding other cycles' carbon fragments cut the growth 7 to 600 times, and the precursor's own deposition thousands of times.", "rates": "Harmonic transition-state theory, on the adsorbates' own modes less a saddle's lowest, with those under 50 cm⁻¹ raised to that, and ideal gases with their full entropy. There's no tunnelling, and equivalent paths count once. Diffusion and a molecule's landing in its adsorbed state are assumed to have no barrier. An atom joins or leaves a solid, with no barrier, as a bare adatom. On a flat face a lone one usually lies well above the solid, so the last ligand may leave more easily at a real step or island. A metal atom can also do so with one of the face's O, as at a kink, and in a further run with one halogen. Either can give etching, which may or may not be real. Where DFT's layers of a compound film's own elements, or of Al or Zn, gather into islands, atoms also pass straight between those and the solids, which can speed etching as well as growth, though a step's values are a lone adatom's. Other atoms first have to leave theirs.", "simulation": "Our own mean-field rate equations, with 15 sites a nm² and nothing fitted to measurements, ran from the clean face for up to 100 cycles. Residues can go on building up for thousands, so even a growth that isn't marked as still changing may later fall, or stop. By-products never return, one with a metal, Si or B but no C or H leaves no faster than its vapour pressure in that functional allows (where it isn't also a reactant, and the calculated solids and 100 Pa of O2 can make it up; RPBE's is often many powers of ten above the others', and can give false etching), and the face keeps its structure. In a cycle, residues stay on top and block the face, and a solid that their chemical potentials favour is only noted. The precursor was also run by itself, on the steps that all its cycles on this face share, and once more with its metal's carbides, nitrides, oxides and phosphides free to grow and one atomic layer of the film within reach. Any carbon of its own can also become graphite, with no barrier, in a third such run, and in no other. In those three its own O, and its N except on a nitride, are crowded as its other fragments are. No other solid has a surface of its own, so the model can miss the growth of an oxide that ends a real window. The cycles ended sooner only where they repeated exactly, or were very slow to integrate. Any others are marked as still changing if their deposit varied by over 5% plus 0.005 atoms a nm² in the last 30, unless they swing. A swing's mean can depend on the time steps. Bare foreign adatoms that are under 1e-20 a site name no solid, unless the face also holds islands of them, or bare carbon chains.", "crowding": "A fragment's binding weakens as in DFT's layers of it, or of one with the same two or more atoms other than H, and steeply beyond the densest, which a small cell can make too sharp for a large ligand. Any other, and NH3, is raised by the layer's spreading pressure times its van der Waals footprint, and if it's volatile by at most its binding. Any attraction in DFT's layers is left out, unless single atoms gather into islands. A gas with a calculated vapour pressure counts as volatile above 1e-4 Pa, a sharp switch that can itself start or stop the growth. Only this cycle's own layers lend their curves, so another cycle on this face may crowd the same fragment differently. A molecule that may lie on top of the layer takes almost no room, so one that evaporates slowly can pile up past a layer. A metal complex's saddle is raised as its reactants are, and any other by the mean of its two sides. There are no hydrogen bonds between unlike species, so NH3 and H2O are hindered too much. In 5678 of our rev-vdW-DF2 calculations of a fragment or a saddle in a layer of another, made after this rule was chosen, the mean rise was 0.52 eV, and 0.80 eV by this rule, whose mean error was 0.50 eV (77% of the rises' mean size). 40% of those layers were of O, CO, Cl or F, and 75% on pure metals. A full layer can jam, since a step's products need their whole size in it, which can give a false lack of growth. Growth can be very sensitive to those sizes: making one residue 7% smaller cut one cycle's a hundredfold, and giving fragments that differ only in H their own sizes, in place of one, moved some onsets by over 200 K, in several functionals alike. The model also assumes that H crowds only H, that bare metal atoms crowd only each other, that a co-reactant's own O, N, halogen, Si, B, Al or Zn species crowd only each other (but for O beside a halide or oxide precursor), and that all the rest crowd each other. In DFT's layers those groups do crowd each other. The assumption stands in for a real layer's defects and for reactions on top of it, so the groups' amounts can add up to more than a real face holds. One further run has a single group. Where a layer was calculated in two cells, and its lone fragment binds more strongly in the wider one than in the narrower, that gain counts as part of the crowding here, also for the fragments that take its curve, and so isn't in the printed steps."}, "checks_against_measurements": ["This model missed our pass mark against published processes (70% of each outcome right, and temperatures within 50 K, better than guessing their median and 75% in order). So did an earlier version, whose cases guided its changes. It ran at its own doses, on flat faces, and is fitted to no case, but wasn't built blind to any. Growth counted, self-limited or not, at any temperature that the paper tried, unless one foreign solid stayed favoured. The figures are rev-vdW-DF2's. Its new cases are too few for a pass. Of 6 processes that grew the metal, it grew it in 3, but all of those are just old cases with one more dose. In 6 that grew an oxide or a nitride, it grew no metal, but nothing else either. For 7 precursors, its temperatures of decomposition were a mean 219 K from the published ones (42% of the absolute temperature; +162 K with its sign), or 120 K (23%; +40 K) if their carbon can become graphite, against 85 K for guessing their median. Many of the published ones are only upper bounds, and one is disputed. On the old cases, which are no test of the changes, it grew the metal in 19 of the 24 that did (RPBE in 4, and rev-vdW-DF2 in 2 if every adsorbate crowds every other), and wrongly in 3 of the 11 that didn't. It was off by 78 K (16%; +58 K) in 18 lowest reported temperatures of growth, against 47 K for guessing, and by 267 K (50%; +255 K) in 8 of decomposition, or 126 K (24%; +37 K) with graphite, against 86 K. Temperatures outside 50 to 650 °C count as those ends, and without graphite 9 of the 15 precursors didn't decompose below 650 °C. Most of the processes that grew the metal burn the ligands of Ru, Rh or Ir, and none confirms the model's growth from a chloride, or of a silicide or an aluminide.", "Against the tabulated enthalpies of 26 whole reactions of 12 precursors (halides, carbonyls and RuO₄), for each molecule of precursor, the mean absolute error was 1.57 eV (47% of the mean size) in rev-vdW-DF2, 1.59 (47%) in r²SCAN+rVV10, 1.94 (57%) in optB88-vdW and 1.76 (52%) in RPBE. Every one was too far uphill in every method, so the methods' spread doesn't show this error. VASP repeated three of them in all but RPBE, and was a further 0.05 to 0.36 eV uphill (2% to 13% of the error). In rev-vdW-DF2, 93 differences between them of over 0.3 eV (5.1 on average) were 15% off, and 95% had the right sign. So rev-vdW-DF2 missed our pass mark (0.5 eV and 15%). For 3 that burn two precursors' ligands, the mean absolute error was 5.53 eV (8.9% of the mean size) in rev-vdW-DF2, 4.46 (7.1%) in r²SCAN+rVV10, 5.67 (9.1%) in optB88-vdW and 4.88 (7.8%) in RPBE. So rev-vdW-DF2 missed our pass mark (the same).", "Against 15 barriers of small molecules on Ru, Rh, Ir and NiAl, derived from measurements (three are those of functionals that match molecular beams, one of them RPBE), the mean absolute error was 0.41 eV (46% of the mean size) in rev-vdW-DF2, 0.50 (55%) in r²SCAN+rVV10, 0.35 (39%) in optB88-vdW and 0.16 (18%) in RPBE. On average rev-vdW-DF2 put the 7 from the gas 0.56 eV (77%) too low, the 5 splittings on the surface 0.29 eV (31%) too low and the 3 recombinations 0.28 eV (22%) too high. In rev-vdW-DF2, 29 differences between them of over 0.2 eV (0.87 on average) were 58% off, and 86% had the right sign. So rev-vdW-DF2 missed our pass mark (0.2 eV and 25%, with differences under 50% off and 85% right in sign). RPBE met it. Trends between faces are barely tested. No measured case had a halogen, a precursor or a large ligand, or was on Mo or a silicide.", "Against 9 binding energies of H, O and small molecules on Ru, Rh and Ir, derived from measurements, the mean absolute error was 0.33 eV (29% of the mean size) in rev-vdW-DF2, 0.49 (43%) in r²SCAN+rVV10, 0.33 (29%) in optB88-vdW and 0.29 (25%) in RPBE. In rev-vdW-DF2, all of them were too strong. RPBE's error is mostly that of NH₃ and two alkanes, which it binds too weakly or not at all. In rev-vdW-DF2, 7 differences between them of over 0.2 eV (0.61 on average) were 25% off, and 100% had the right sign. So rev-vdW-DF2 missed our pass mark (0.2 eV and 25%, with differences under 50% off and 85% right in sign). Trends between faces are barely tested. No measured case had a halogen, a precursor or a large ligand, or was on Mo or a compound."], "this_network": {"fragments": 103, "steps": {"with a saddle": 180, "with an estimated top": 8, "left out for want of a value": 1}, "layers": 13, "left_out": ["CH2* + O* → CH* + OH*"]}, "how_steps_are_given": "Each functional's list is the reaction energy and the barrier (electronic, in eV), and log10 of the rate constant per second at 200, 300 and 400 °C. All are for the bare face, and count from reactants that lie apart, so crowding changes them. A rate is the constant times each reactant's coverage, and a landing's is for one site at its dose's pressure. The bonds and the prefactor are rev-vdW-DF2's, and the prefactor goes with the electronic barrier at 300 °C. The lists of fastest steps rank only scissions, chosen transfers and desorption, and not additions or most other reverse steps, which may be faster.", "cycle": {"simulation": "rev-vdW-DF2's at 300 °C", "outcome": "self-limited growth", "its last cycle's balance for each Rh atom, to two figures, without traces but with side reactions, which an endless supply of gas can make huge": "Rh(cod)Cp(g) + 4.2 H2(g) + 19 O2(g) → Rh(s) + 13 CO2(g) + 13 H2O(g)", "route": "One closed route along that cycle's net flows, for one unit of Rh. Others run beside it, so its net reaction needn't be the balance. On balance this route takes up no H2.", "net": {"reaction": "Rh(cod)Cp(g) + 69/4 O2(g) → Rh(s) + 13 CO2(g) + 17/2 H2O(g)", "electronic energy, and free energy at 200, 300 and 400 °C with each gas at 1 bar, in eV": {"rev-vdW-DF2": [-71.82, -73.5, -73.93, -74.38], "r²SCAN+rVV10": [-71.09, -72.77, -73.21, -73.66], "optB88-vdW": [-71.87, -73.55, -73.99, -74.43], "RPBE": [-71.04, -72.72, -73.15, -73.6]}, "agreement": "The functionals agree on the sign at 300 °C, where they differ by up to 0.84 eV, or 1% of its mean size.", "by_other_methods": {"about": "Enthalpy at 298 K, partly from measurement. The gases and the solid's free atoms are in each method, in Gaussians, with rev-vdW-DF2's vibrations. The atoms condense by their elements' measured enthalpies of sublimation (CRC Handbook, 2000), and a compound forms from its elements in rev-vdW-DF2. It has no spin–orbit coupling, whose lowering of a heavy atom would put deposition further downhill. No rate or simulation uses it. Against the tabulated enthalpies of 12 reductions of gaseous halides and oxides by H₂, the mean absolute error was 0.46 eV (20% of the mean size) in ωB97M-V, 0.55 (23%) in ωB97M(2) and 0.35 (15%) in CCSD(T). So ωB97M-V missed our pass mark (0.5 eV and 15%). On the 26 reactions by which the slabs' methods were checked, the mean absolute error was 0.72 eV (21% of the mean size) in ωB97M-V, 0.85 (25%) in ωB97M(2) and 0.32 (9.4%) in CCSD(T). On the 3 that burn ligands, the mean absolute error was 1.68 eV (2.7% of the mean size) in ωB97M-V, 1.68 (2.7%) in ωB97M(2) and 0.32 (2.1%) in CCSD(T) (on the 1 that gave a value). No scored case had Rh or Ir.", "enthalpy_at_25_°C_eV": {"CCSD(T)": -76.06, "ωB97M-V": -75.16, "ωB97M(2)": -74.83}}}, "doses": [{"dose": "Rh(cod)Cp", "sum": "Rh(cod)Cp(g) → Rh(s) + CCHCHCHC* + 2 CCHCHC* + 5 H2(g)", "steps": [{"step": "Rh(cod)Cp(g) → Rh(cod)(Cp)*", "rev-vdW-DF2": [-1.54, 0.0, 3.7, 3.6, 3.6], "r²SCAN+rVV10": [-1.93, 0.0, 3.7, 3.6, 3.6], "optB88-vdW": [-1.51, 0.0, 3.7, 3.6, 3.6], "RPBE": [0.18, 0.18, -3.3, -2.9, -2.5]}, {"step": "Rh(cod)(Cp)* → Rh(cyclo[CCHCHCHCH])(cod)* + H*", "rev-vdW-DF2": [-1.94, 0.51, 8.7, 9.4, 10.0], "r²SCAN+rVV10": [-2.09, 0.53, 8.5, 9.3, 9.8], "optB88-vdW": [-1.91, 0.46, 9.2, 9.8, 10.3], "RPBE": [-1.05, 0.65, 7.2, 8.2, 8.9], "bonds_at_the_saddle": "C–H 1.43 Å", "log10_prefactor": 13.9}, {"step": "Rh(cyclo[CCHCHCHCH])(cod)* → Rh(cod)* + cyclo[CCHCHCHCH]*", "rev-vdW-DF2": [0.57, 0.72, 5.7, 7.0, 7.9], "r²SCAN+rVV10": [0.56, 0.74, 5.5, 6.8, 7.8], "optB88-vdW": [0.55, 0.67, 6.2, 7.4, 8.3], "RPBE": [0.36, 0.54, 7.6, 8.6, 9.2], "bonds_at_the_saddle": "Rh–C 3.29 Å", "log10_prefactor": 13.3}, {"step": "Rh(cod)* → Rh(cyclo[CH2CH2CHCHCH2CHCHCH])* + H*", "rev-vdW-DF2": [0.12, 0.98, 3.3, 4.9, 6.0], "r²SCAN+rVV10": [0.09, 0.9, 4.1, 5.5, 6.6], "optB88-vdW": [0.18, 1.06, 2.4, 4.2, 5.4], "RPBE": [0.2, 1.36, -0.8, 1.5, 3.2], "bonds_at_the_saddle": "C–H 1.18 Å", "log10_prefactor": 13.5}, {"step": "Rh(cyclo[CH2CH2CHCHCH2CHCHCH])* → Rh* + cyclo[CH2CH2CHCHCH2CHCHCH]*", "note": "Its top is the highest of several saddles.", "rev-vdW-DF2": [0.19, 1.14, 1.4, 3.3, 4.5], "r²SCAN+rVV10": [-0.02, 1.01, 2.8, 4.4, 5.5], "optB88-vdW": [0.3, 1.21, 0.6, 2.6, 4.0], "RPBE": [1.02, 1.96, -7.3, -4.0, -1.6], "bonds_at_the_saddle": "Rh–C 2.02 Å", "log10_prefactor": 13.3}, {"step": "cyclo[CH2CH2CHCHCH2CHCHCH]* → cyclo[CH2CHCHCHCH2CHCHCH]* + H*", "rev-vdW-DF2": [-0.43, 0.4, 9.9, 10.5, 10.9], "r²SCAN+rVV10": [-0.5, 0.38, 10.1, 10.6, 11.0], "optB88-vdW": [-0.34, 0.5, 8.9, 9.6, 10.2], "RPBE": [-0.25, 0.55, 8.4, 9.2, 9.8], "bonds_at_the_saddle": "C–H 1.48 Å", "log10_prefactor": 14.0}, {"step": "cyclo[CH2CHCHCHCH2CHCHCH]* → cyclo[CCHCH2CHCHCHCH2CH]* + H*", "rev-vdW-DF2": [0.06, 0.55, 8.6, 9.4, 10.0], "r²SCAN+rVV10": [0.03, 0.55, 8.5, 9.3, 9.9], "optB88-vdW": [0.13, 0.62, 7.8, 8.7, 9.4], "RPBE": [0.11, 0.61, 7.9, 8.8, 9.5], "bonds_at_the_saddle": "C–H 1.62 Å", "log10_prefactor": 14.2}, {"step": "cyclo[CCHCH2CHCHCHCH2CH]* → cyclo[CCCH2CHCHCHCH2CH]* + H*", "rev-vdW-DF2": [-0.12, 0.45, 9.4, 10.1, 10.5], "r²SCAN+rVV10": [-0.14, 0.46, 9.3, 10.0, 10.4], "optB88-vdW": [-0.06, 0.51, 8.8, 9.5, 10.1], "RPBE": [-0.08, 0.5, 8.9, 9.6, 10.1], "bonds_at_the_saddle": "C–H 1.57 Å", "log10_prefactor": 14.0}, {"step": "cyclo[CCCH2CHCHCHCH2CH]* → cyclo[CCCH2CHCHCCH2CH]* + H*", "rev-vdW-DF2": [-0.08, 0.58, 8.2, 9.0, 9.6], "r²SCAN+rVV10": [-0.11, 0.59, 8.0, 8.9, 9.5], "optB88-vdW": [0.08, 0.73, 6.6, 7.7, 8.5], "RPBE": [0.13, 0.79, 6.0, 7.2, 8.1], "bonds_at_the_saddle": "C–H 1.52 Å", "log10_prefactor": 14.1}, {"step": "cyclo[CCCH2CHCHCCH2CH]* → cyclo[CCCH2CHCHCCHCH]* + H*", "rev-vdW-DF2": [-0.29, 0.53, 9.0, 9.7, 10.3], "r²SCAN+rVV10": [-0.36, 0.49, 9.4, 10.1, 10.6], "optB88-vdW": [-0.18, 0.66, 7.6, 8.6, 9.3], "RPBE": [-0.19, 0.64, 7.9, 8.8, 9.5], "bonds_at_the_saddle": "C–H 1.49 Å", "log10_prefactor": 14.4}, {"step": "cyclo[CCCH2CHCHCCHCH]* → cyclo[CCCHCHCCHCHCH]* + H*", "rev-vdW-DF2": [-0.32, 0.69, 7.0, 8.1, 8.8], "r²SCAN+rVV10": [-0.42, 0.64, 7.4, 8.4, 9.2], "optB88-vdW": [-0.28, 0.76, 6.1, 7.4, 8.3], "RPBE": [-0.28, 0.75, 6.2, 7.5, 8.3], "bonds_at_the_saddle": "C–H 1.48 Å", "log10_prefactor": 14.1}, {"step": "cyclo[CCCHCHCCHCHCH]* → CCHCHCHCCHCHC*", "rev-vdW-DF2": [-0.56, 0.98, 3.1, 4.8, 6.1], "r²SCAN+rVV10": [-0.74, 0.96, 3.2, 4.9, 6.2], "optB88-vdW": [-0.52, 1.02, 2.5, 4.4, 5.7], "RPBE": [-0.53, 1.0, 2.8, 4.6, 5.9], "bonds_at_the_saddle": "C–C 1.95 Å", "log10_prefactor": 13.4}, {"step": "CCHCHCHCCHCHC* → CHCHCHC* + CCHCHC*", "rev-vdW-DF2": [0.26, 1.37, -0.4, 2.1, 3.9], "r²SCAN+rVV10": [0.2, 1.45, -1.3, 1.3, 3.2], "optB88-vdW": [0.35, 1.34, -0.1, 2.3, 4.1], "RPBE": [0.24, 1.23, 1.1, 3.3, 4.9], "bonds_at_the_saddle": "C–C 1.98 Å", "log10_prefactor": 14.1}, {"step": "cyclo[CCHCHCHCH]* → CHCHCHCHC*", "rev-vdW-DF2": [-0.57, 0.85, 4.3, 5.8, 6.9], "r²SCAN+rVV10": [-0.67, 0.87, 4.1, 5.6, 6.7], "optB88-vdW": [-0.51, 0.9, 3.8, 5.4, 6.5], "RPBE": [-0.5, 0.89, 3.9, 5.4, 6.6], "bonds_at_the_saddle": "C–C 1.98 Å", "log10_prefactor": 13.3}, {"step": "CHCHCHCHC* → CCHCHCHC* + H*", "rev-vdW-DF2": [-0.23, 0.39, 10.6, 11.1, 11.6], "r²SCAN+rVV10": [-0.3, 0.35, 11.0, 11.5, 11.9], "optB88-vdW": [-0.21, 0.42, 10.2, 10.8, 11.3], "RPBE": [-0.27, 0.37, 10.8, 11.3, 11.7], "bonds_at_the_saddle": "C–H 1.50 Å", "log10_prefactor": 14.5}, {"step": "CHCHCHC* → CCHCHC* + H*", "rev-vdW-DF2": [-0.25, 0.33, 10.8, 11.2, 11.5], "r²SCAN+rVV10": [-0.31, 0.3, 11.0, 11.4, 11.7], "optB88-vdW": [-0.21, 0.38, 10.2, 10.7, 11.1], "RPBE": [-0.23, 0.36, 10.4, 10.9, 11.3], "bonds_at_the_saddle": "C–H 1.57 Å", "log10_prefactor": 14.1}, {"step": "2 H* → H2*, with no saddle by assumption", "times": "5", "note": "Many starts of H2* fell apart as they relaxed on the learned potential PET-MAD, so the simulation lets it split and rejoin with no saddle, beside any path that has one. DFT didn't test that.", "reaction_energy_eV": {"rev-vdW-DF2": 0.57, "r²SCAN+rVV10": 0.62, "optB88-vdW": 0.53, "RPBE": 0.53}}, {"step": "H2* → H2(g)", "times": "5", "rev-vdW-DF2": [9.4, 10.2, 10.7], "r²SCAN+rVV10": [0.65, 0.65, 7.4, 8.6, 9.3], "optB88-vdW": [0.39, 0.39, 10.3, 10.9, 11.3], "RPBE": [0.22, 0.22, 12.0, 12.3, 12.6], "log10_prefactor": 14.3}, {"step": "Rh* → Rh(s)", "reaction_energy_eV": {"rev-vdW-DF2": -1.55, "r²SCAN+rVV10": -1.62, "optB88-vdW": -1.47, "RPBE": -1.36}}]}, {"dose": "O2", "sum": "CCHCHCHC* + 2 CCHCHC* + 69/4 O2(g) → 13 CO2(g) + 7/2 H2O(g) + 5 O*", "steps": [{"step": "O2(g) → O2*", "times": "69/4", "rev-vdW-DF2": [-1.7, 0.0, 5.2, 5.1, 5.1], "r²SCAN+rVV10": [-1.71, 0.0, 5.2, 5.1, 5.1], "optB88-vdW": [-1.73, 0.0, 5.2, 5.1, 5.1], "RPBE": [-0.92, 0.0, 5.2, 5.1, 5.1]}, {"step": "O2* → 2 O*", "times": "69/4", "rev-vdW-DF2": [-2.72, 0.09, 12.3, 12.4, 12.5], "r²SCAN+rVV10": [-2.93, 0.15, 11.6, 11.9, 12.0], "optB88-vdW": [-2.72, 0.08, 12.4, 12.5, 12.6], "RPBE": [-2.58, 0.11, 12.0, 12.2, 12.3], "bonds_at_the_saddle": "O–O 1.65 Å", "log10_prefactor": 13.2}, {"step": "CCHCHCHC* + O* → CCHCHCHCO*", "rev-vdW-DF2": [0.28, 1.66, -4.6, -1.5, 0.6], "r²SCAN+rVV10": [0.32, 1.81, -6.2, -2.8, -0.5], "optB88-vdW": [0.32, 1.68, -4.8, -1.7, 0.5], "RPBE": [0.29, 1.7, -5.0, -1.9, 0.4], "bonds_at_the_saddle": "C–O 1.89 Å", "log10_prefactor": 13.1}, {"step": "CCHCHCHCO* → CHCHCHC* + CO*", "rev-vdW-DF2": [-0.66, 0.7, 6.7, 8.0, 8.8], "r²SCAN+rVV10": [-0.68, 0.77, 6.0, 7.3, 8.3], "optB88-vdW": [-0.6, 0.71, 6.6, 7.9, 8.8], "RPBE": [-0.77, 0.53, 8.6, 9.5, 10.1], "bonds_at_the_saddle": "C–C 1.82 Å", "log10_prefactor": 14.1}, {"step": "CHCHCHC* → CCHCHC* + H*", "values": "as above"}, {"step": "CCHCHC* + O* → CCHCHCO*", "times": "3", "rev-vdW-DF2": [0.0, 1.73, -4.7, -1.5, 0.8], "r²SCAN+rVV10": [0.07, 1.94, -6.9, -3.3, -0.8], "optB88-vdW": [-0.02, 1.65, -3.8, -0.8, 1.4], "RPBE": [-0.1, 1.61, -3.4, -0.4, 1.7], "bonds_at_the_saddle": "C–O 1.89 Å", "log10_prefactor": 13.8}, {"step": "CCHCHCO* → CHCHC* + CO*", "times": "3", "rev-vdW-DF2": [-0.43, 0.87, 4.9, 6.5, 7.6], "r²SCAN+rVV10": [0.92, 4.3, 6.0, 7.2], "optB88-vdW": [-0.42, 0.87, 4.9, 6.5, 7.6], "RPBE": [-0.56, 0.68, 6.9, 8.1, 9.0], "bonds_at_the_saddle": "C–C 1.80 Å", "log10_prefactor": 14.1}, {"step": "CHCHC* → CCHC* + H*", "times": "3", "rev-vdW-DF2": [0.23, 0.75, 6.4, 7.6, 8.4], "r²SCAN+rVV10": [0.19, 0.75, 6.4, 7.6, 8.4], "optB88-vdW": [0.32, 0.84, 5.5, 6.8, 7.8], "RPBE": [0.29, 0.81, 5.8, 7.1, 8.0], "bonds_at_the_saddle": "C–H 1.63 Å", "log10_prefactor": 14.2}, {"step": "CCHC* → CHC* + C*", "times": "3", "rev-vdW-DF2": [-0.02, 1.13, 2.1, 4.2, 5.6], "r²SCAN+rVV10": [-0.18, 1.13, 2.2, 4.2, 5.6], "optB88-vdW": [0.04, 1.13, 2.2, 4.2, 5.6], "RPBE": [0.07, 1.18, 1.6, 3.7, 5.2], "bonds_at_the_saddle": "C–C 2.15 Å", "log10_prefactor": 14.1}, {"step": "CHC* → CH* + C*", "times": "3", "rev-vdW-DF2": [-0.45, 0.87, 3.6, 5.2, 6.3], "r²SCAN+rVV10": [-0.57, 0.85, 3.9, 5.4, 6.5], "optB88-vdW": [-0.45, 0.86, 3.7, 5.2, 6.3], "RPBE": [-0.42, 0.87, 3.6, 5.1, 6.3], "bonds_at_the_saddle": "C–C 2.29 Å", "log10_prefactor": 12.8}, {"step": "CH* + O* → HCO*", "times": "3", "rev-vdW-DF2": [0.4, 1.68, -4.6, -1.5, 0.7], "r²SCAN+rVV10": [0.52, 1.84, -6.3, -2.9, -0.4], "optB88-vdW": [0.36, 1.69, -4.6, -1.5, 0.7], "RPBE": [0.28, 1.66, -4.4, -1.3, 0.9], "bonds_at_the_saddle": "C–O 1.81 Å", "log10_prefactor": 13.3}, {"step": "HCO* → CO* + H*", "times": "3", "rev-vdW-DF2": [-1.08, 0.34, 10.3, 10.8, 11.2], "r²SCAN+rVV10": [-1.15, 0.31, 10.7, 11.2, 11.5], "optB88-vdW": [-1.01, 0.39, 9.8, 10.4, 10.9], "RPBE": [-1.15, 0.35, 10.2, 10.8, 11.2], "bonds_at_the_saddle": "C–H 1.19 Å", "log10_prefactor": 13.9}, {"step": "C* + O* → CO*", "times": "6", "rev-vdW-DF2": [-0.96, 1.84, -6.1, -2.7, -0.3], "r²SCAN+rVV10": [-0.79, 2.03, -8.2, -4.4, -1.8], "optB88-vdW": [-1.0, 1.84, -6.1, -2.7, -0.3], "RPBE": [-1.24, 1.8, -5.7, -2.4, 0.0], "bonds_at_the_saddle": "C–O 1.86 Å", "log10_prefactor": 13.5}, {"step": "CO* + O* → CO2*", "times": "13", "rev-vdW-DF2": [0.95, 1.43, -2.1, 0.6, 2.5], "r²SCAN+rVV10": [1.12, 1.54, -3.2, -0.3, 1.7], "optB88-vdW": [0.86, 1.39, -1.6, 1.0, 2.9], "RPBE": [0.38, 1.36, -1.2, 1.3, 3.1], "bonds_at_the_saddle": "O–C 1.78 Å", "log10_prefactor": 13.2}, {"step": "CO2* → CO2(g)", "times": "13", "rev-vdW-DF2": [0.17, 0.17, 12.3, 12.4, 12.5], "r²SCAN+rVV10": [0.27, 0.27, 11.3, 11.6, 11.8], "optB88-vdW": [0.23, 0.23, 11.7, 11.9, 12.1], "RPBE": [-0.11, 0.0, 13.0, 13.1, 13.1], "log10_prefactor": 14.0}, {"step": "H* + O* → OH*", "times": "7", "rev-vdW-DF2": [0.29, 1.29, 0.6, 2.9, 4.5], "r²SCAN+rVV10": [0.29, 1.4, -0.6, 1.9, 3.7], "optB88-vdW": [0.25, 1.3, 0.4, 2.8, 4.4], "RPBE": [0.3, 1.27, 0.8, 3.1, 4.7], "bonds_at_the_saddle": "O–H 1.36 Å", "log10_prefactor": 14.2}, {"step": "2 OH* → H2O* + O*", "times": "7/2", "rev-vdW-DF2": [-0.26, 0.11, 12.1, 12.2, 12.2], "r²SCAN+rVV10": [-0.11, 0.26, 10.5, 10.9, 11.1], "optB88-vdW": [-0.26, 0.11, 12.1, 12.2, 12.2], "RPBE": [-0.53, 0.0, 13.0, 13.1, 13.1], "bonds_at_the_saddle": "O–H 1.32 Å, H–O 1.14 Å", "log10_prefactor": 13.2}, {"step": "H2O* → H2O(g)", "times": "7/2", "rev-vdW-DF2": [0.5, 0.5, 10.1, 10.8, 11.3], "r²SCAN+rVV10": [0.64, 0.64, 8.6, 9.6, 10.2], "optB88-vdW": [0.51, 0.51, 10.0, 10.7, 11.2], "RPBE": [0.08, 0.08, 13.0, 13.1, 13.1], "log10_prefactor": 15.2}]}, {"dose": "H2", "sum": "5 H2(g) + 5 O* → 5 H2O(g)", "steps": [{"step": "H2(g) → H2*", "times": "5", "rev-vdW-DF2": [0.0, 5.8, 5.7, 5.7], "r²SCAN+rVV10": [-0.65, 0.0, 5.8, 5.7, 5.7], "optB88-vdW": [-0.39, 0.0, 5.8, 5.7, 5.7], "RPBE": [-0.22, 0.0, 5.8, 5.7, 5.7]}, {"step": "H2* → 2 H*", "times": "5", "rev-vdW-DF2": [-0.57, 0.02, 13.0, 13.1, 13.1], "r²SCAN+rVV10": [-0.62, 0.01, 13.0, 13.1, 13.1], "optB88-vdW": [-0.53, 0.04, 13.0, 13.1, 13.1], "RPBE": [-0.53, 0.03, 13.0, 13.1, 13.1], "bonds_at_the_saddle": "H–H 1.17 Å", "log10_prefactor": 13.3}, {"step": "H* + O* → OH*", "times": "10", "values": "as above"}, {"step": "2 OH* → H2O* + O*", "times": "5", "values": "as above"}, {"step": "H2O* → H2O(g)", "times": "5", "values": "as above"}]}]}, "competing_reactions": {"fastest_steps_of_each_reactant_and_ligand": {"Rh(cod)(Cp)*": [{"step": "Rh(cod)(Cp)* → Rh(cyclo[CCHCHCHCH])(cod)* + H*", "values": "as above"}, {"step": "Rh(cod)(Cp)* → Rh(cod)* + (Cp)*", "note": "Its top isn't a converged saddle, but is held where a learned potential's was.", "rev-vdW-DF2": [-2.05, 7.8, 8.6, 9.2], "r²SCAN+rVV10": [-2.19, 0.5, 7.6, 8.4, 9.0], "optB88-vdW": [-2.1, 0.4, 8.7, 9.3, 9.8], "RPBE": [-1.43, 0.6, 6.5, 7.5, 8.2], "log10_prefactor": 12.8}, {"step": "Rh(cod)(Cp)* → Rh(cyclo[CH2CH2CHCHCH2CHCHCH])(Cp)* + H*", "rev-vdW-DF2": [-1.56, 0.83, 5.7, 7.0, 8.0], "r²SCAN+rVV10": [-1.82, 0.88, 5.2, 6.6, 7.6], "optB88-vdW": [-1.47, 0.77, 6.3, 7.5, 8.4], "RPBE": [-0.27, 0.9, 5.0, 6.4, 7.5], "bonds_at_the_saddle": "C–H 1.56 Å", "log10_prefactor": 14.3}, {"step": "Rh(cod)(Cp)* → Rh(cod)Cp(g)", "rev-vdW-DF2": [1.54, 1.54, 1.6, 4.4, 6.3], "r²SCAN+rVV10": [1.93, 1.93, -2.5, 1.0, 3.5], "optB88-vdW": [1.51, 1.51, 2.0, 4.8, 6.6], "RPBE": [-0.18, 0.0, 13.0, 13.1, 13.1], "log10_prefactor": 18.0}], "O2*": [{"step": "O2* → 2 O*", "values": "as above"}, {"step": "O2* → O2(g)", "rev-vdW-DF2": [1.7, 1.7, -1.0, 2.1, 4.2], "r²SCAN+rVV10": [1.71, 1.71, -1.1, 2.0, 4.1], "optB88-vdW": [1.73, 1.73, -1.3, 1.8, 3.9], "RPBE": [0.92, 0.92, 7.3, 8.9, 10.0], "log10_prefactor": 17.0}], "H2*": [{"step": "H2* → 2 H*", "values": "as above"}, {"step": "H2* → H2(g)", "values": "as above"}], "cod*": [{"step": "cod* → cyclo[CH2CH2CHCHCH2CHCHCH]* + H*", "rev-vdW-DF2": [-0.63, 0.23, 11.5, 11.7, 11.9], "r²SCAN+rVV10": [-0.7, 0.22, 11.5, 11.7, 11.9], "optB88-vdW": [-0.54, 0.31, 10.6, 11.0, 11.3], "RPBE": [-0.46, 0.35, 10.1, 10.6, 11.0], "bonds_at_the_saddle": "C–H 1.33 Å", "log10_prefactor": 13.7}, {"step": "cod* + O* → cyclo[CH2CH2CHCHCH2CHCHCH]* + OH*", "rev-vdW-DF2": [-0.34, 1.02, 3.6, 5.3, 6.5], "r²SCAN+rVV10": [-0.41, 1.09, 2.9, 4.7, 6.0], "optB88-vdW": [-0.29, 1.12, 2.6, 4.4, 5.8], "RPBE": [-0.16, 1.18, 1.9, 3.9, 5.3], "bonds_at_the_saddle": "C–H 1.42 Å, H–O 1.44 Å", "log10_prefactor": 14.3}, {"step": "cod* → cod(g)", "rev-vdW-DF2": [2.06, 2.06, -3.5, 0.4, 3.1], "r²SCAN+rVV10": [2.57, 2.57, -9.0, -4.1, -0.8], "optB88-vdW": [1.95, 1.95, -2.3, 1.3, 3.9], "RPBE": [-0.06, 0.0, 13.0, 13.1, 13.1], "log10_prefactor": 18.5}], "(Cp)*": [{"step": "(Cp)* → cyclo[CCHCHCHCH]* + H*", "rev-vdW-DF2": [0.69, 1.13, 2.8, 4.7, 6.0], "r²SCAN+rVV10": [0.66, 1.16, 2.6, 4.5, 5.9], "optB88-vdW": [0.74, 1.19, 2.3, 4.2, 5.6], "RPBE": [0.74, 1.19, 2.3, 4.2, 5.6], "bonds_at_the_saddle": "C–H 1.71 Å", "log10_prefactor": 14.7}, {"step": "(Cp)* → CHCHCHCHCH*", "rev-vdW-DF2": [0.36, 1.14, 1.6, 3.6, 5.0], "r²SCAN+rVV10": [0.31, 1.17, 1.3, 3.3, 4.8], "optB88-vdW": [0.44, 1.2, 0.9, 3.0, 4.5], "RPBE": [1.23, 0.6, 2.8, 4.3], "bonds_at_the_saddle": "C–C 1.99 Å", "log10_prefactor": 13.6}, {"step": "(Cp)* + O* → cyclo[CCHCHCHCH]* + OH*", "rev-vdW-DF2": [0.98, 1.73, -3.6, -0.7, 1.5], "r²SCAN+rVV10": [0.95, 1.82, -4.6, -1.4, 0.8], "optB88-vdW": [1.0, 1.76, -4.0, -0.9, 1.2], "RPBE": [1.04, 1.77, -4.0, -1.0, 1.2], "bonds_at_the_saddle": "C–H 1.57 Å, H–O 1.13 Å", "log10_prefactor": 14.6}]}, "the_precursor_alone": {"about": "One dose and purge of the precursor on the clean face at 400 °C, in rev-vdW-DF2's simulation.", "gases_given_off_less_taken_up_per_nm2": {"H2(g)": 7.0, "Rh(cod)Cp(g)": -1.3}, "left_on_each_nm2": {"CCHCHC*": 4.2, "C*": 0.19}, "one_of_its_routes": "Rh(cod)Cp(g) → Rh(s) + 13/4 CCHCHC* + 21/4 H2(g)", "steps": [{"step": "Rh(cod)Cp(g) → Rh(cod)(Cp)*", "values": "as above"}, {"step": "Rh(cod)(Cp)* → Rh(cyclo[CCHCHCHCH])(cod)* + H*", "values": "as above"}, {"step": "Rh(cyclo[CCHCHCHCH])(cod)* → Rh(cod)* + cyclo[CCHCHCHCH]*", "values": "as above"}, {"step": "Rh(cod)* → Rh(cyclo[CH2CH2CHCHCH2CHCHCH])* + H*", "values": "as above"}, {"step": "Rh(cyclo[CH2CH2CHCHCH2CHCHCH])* → Rh* + cyclo[CH2CH2CHCHCH2CHCHCH]*", "values": "as above"}, {"step": "cyclo[CH2CH2CHCHCH2CHCHCH]* → cyclo[CH2CHCHCHCH2CHCHCH]* + H*", "values": "as above"}, {"step": "cyclo[CH2CHCHCHCH2CHCHCH]* → cyclo[CCHCH2CHCHCHCH2CH]* + H*", "values": "as above"}, {"step": "cyclo[CCHCH2CHCHCHCH2CH]* → cyclo[CCCH2CHCHCHCH2CH]* + H*", "values": "as above"}, {"step": "cyclo[CCCH2CHCHCHCH2CH]* → cyclo[CCCH2CHCHCCH2CH]* + H*", "values": "as above"}, {"step": "cyclo[CCCH2CHCHCCH2CH]* → cyclo[CCCH2CHCHCCHCH]* + H*", "values": "as above"}, {"step": "cyclo[CCCH2CHCHCCHCH]* → cyclo[CCCHCHCCHCHCH]* + H*", "values": "as above"}, {"step": "cyclo[CCCHCHCCHCHCH]* → CCHCHCHCCHCHC*", "values": "as above"}, {"step": "cyclo[CCHCHCHCH]* → CHCHCHCHC*", "values": "as above"}, {"step": "CHCHCHCHC* → CCHCHCHC* + H*", "values": "as above"}, {"step": "CCHCHCHC* → CHCHCHC* + C*", "times": "3/4", "rev-vdW-DF2": [0.58, 1.68, -4.7, -1.6, 0.5], "r²SCAN+rVV10": [0.44, 1.68, -4.7, -1.7, 0.5], "optB88-vdW": [0.71, 1.69, -4.8, -1.8, 0.4], "RPBE": [0.76, 1.72, -5.2, -2.0, 0.2], "bonds_at_the_saddle": "C–C 2.31 Å", "log10_prefactor": 13.1}, {"step": "Rh* → Rh(s)", "values": "as above"}, {"step": "CCHCHCHCCHCHC* → CHCHCHC* + CCHCHC*", "times": "5/4", "values": "as above"}, {"step": "CHCHCHC* → CCHCHC* + H*", "times": "2", "values": "as above"}, {"step": "C* + H* → CH*", "times": "1/2", "rev-vdW-DF2": [-0.28, 0.74, 5.5, 6.9, 7.8], "r²SCAN+rVV10": [-0.17, 0.82, 4.7, 6.2, 7.3], "optB88-vdW": [-0.35, 0.74, 5.5, 6.9, 7.9], "RPBE": [-0.37, 0.73, 5.6, 7.0, 8.0], "bonds_at_the_saddle": "C–H 1.61 Å", "log10_prefactor": 13.4}, {"step": "CH* + C* → CHC*", "times": "1/4", "rev-vdW-DF2": [0.45, 1.33, -1.1, 1.3, 3.1], "r²SCAN+rVV10": [0.57, 1.42, -2.1, 0.5, 2.4], "optB88-vdW": [0.45, 1.31, -1.0, 1.5, 3.2], "RPBE": [0.42, 1.3, -0.8, 1.6, 3.3], "bonds_at_the_saddle": "C–C 2.29 Å", "log10_prefactor": 13.0}, {"step": "CHC* + CH* → CHCHC*", "times": "1/4", "rev-vdW-DF2": [0.07, 1.21, 0.1, 2.3, 3.9], "r²SCAN+rVV10": [0.16, 1.35, -1.4, 1.2, 2.9], "optB88-vdW": [0.0, 1.17, 0.5, 2.7, 4.2], "RPBE": [0.01, 1.19, 0.3, 2.5, 4.1], "bonds_at_the_saddle": "C–C 2.00 Å", "log10_prefactor": 13.0}, {"step": "CCHCHCHC* + CHCHC* → CCHCHCHCCHCHC*", "times": "1/4", "rev-vdW-DF2": [-0.22, 1.1, 1.2, 3.2, 4.7], "r²SCAN+rVV10": [-0.16, 1.21, -0.1, 2.2, 3.8], "optB88-vdW": [-0.2, 1.08, 1.4, 3.4, 4.8], "RPBE": [-0.06, 1.16, 0.5, 2.7, 4.2], "bonds_at_the_saddle": "C–C 2.01 Å", "log10_prefactor": 12.9}, {"step": "2 H* → H2*, with no saddle by assumption", "times": "21/4", "values": "as above"}, {"step": "H2* → H2(g)", "times": "21/4", "values": "as above"}]}, "by_thermodynamics": {"about": "Each reactant's most favourable overall reaction by itself or with the film, whatever its rate, among the calculated solids and this network's gases, by rev-vdW-DF2's free energy at 300 °C.", "Rh(cod)Cp": {"reaction": "Rh(cod)Cp(g) → Rh(s) + 35/4 C(s) + 17/4 CH4(g)", "electronic energy, and free energy at 200, 300 and 400 °C with each gas at 1 bar, in eV": {"rev-vdW-DF2": [-5.31, -7.59, -8.02, -8.43], "r²SCAN+rVV10": [-5.47, -7.75, -8.17, -8.58], "optB88-vdW": [-5.5, -7.78, -8.2, -8.61], "RPBE": [-4.63, -6.91, -7.34, -7.74]}, "agreement": "The functionals agree on the sign at 300 °C, where they differ by up to 0.86 eV, or 11% of its mean size."}, "O2": {"reaction": "Rh(s) + O2(g) → RhO2(s)", "electronic energy, and free energy at 200, 300 and 400 °C with each gas at 1 bar, in eV": {"rev-vdW-DF2": [-2.83, -1.84, -1.65, -1.45], "r²SCAN+rVV10": [-3.03, -2.04, -1.85, -1.66], "optB88-vdW": [-3.05, -2.07, -1.87, -1.68], "RPBE": [-1.83, -0.85, -0.65, -0.46]}, "agreement": "The functionals agree on the sign at 300 °C, where they differ by up to 1.22 eV, or 81% of its mean size."}, "H2": "none"}, "decomposition_in_the_gas": {"method": "Single points in Gaussian bases in our DFT code, on PBE0-D3(BJ) structures, for the single steps that a search with the learned potential OrbMol-v2 found likeliest. Saddles have transition-state theory's rates, and bonds that break without one a ceiling, from rejoining at every collision. The rates are for 10 Pa of the vapour in 100 Pa of N2, and are forward ones alone, so less is lost where the products rejoin. Surfaces, chains and routes of several steps aren't counted, and can be far faster. Against 5 measured rates of silanes' and aluminium alkyls' eliminations at high pressure, the rates were off by a mean factor of 18.1 in ωB97M-V, 19.8 in PBE0-D3(BJ) and 86.0 in r²SCAN-D4. As free-energy barriers, in ωB97M-V, 8 differences between them of over 0.2 eV (0.68 on average) were 29% off, and 100% had the right sign. So ωB97M-V missed our pass mark (tenfold, with differences under 50% off and 85% right in sign). No transition metal's rate was checked, nor the slowing at low pressure. These rates aren't in the simulation.", "Rh(cod)Cp": {"fastest_at_400_°C": "Rh(cod)Cp → RhCp + cod", "doubts": ["A cyclic diene can pass its hydrogens to the metal and on to another ligand, or lose them as H2, in several steps, which the total lacks.", "Some of these results are doubtful; see the notes after them."], "log10 of a ceiling on the calculated channels' forward rate per second at 200, 300 and 400 °C": {"ωB97M-V": [-16.3, -9.9, -5.5], "PBE0-D3(BJ)": [-18.6, -11.9, -7.1], "r²SCAN-D4": [-21.1, -14.0, -8.9], "ωB97M(2)": [-23.5, -15.9, -10.6], "CCSD(T)": [-22.4, -15.0, -9.7]}, "notes_on_the_results": {"doubts": ["The fastest channel, Rh(cod)Cp → RhCp + cod, needs a change of spin, so its real rate may be lower by many powers of ten.", "ωB97M-V's energy of Rh(cod)Cp → RhCp + cod is 55 kJ/mol below CCSD(T)'s 396 (both electronic), so the main value is unsure."]}}, "O2": {"fastest_at_400_°C": "O2 → 2 O", "log10 of a ceiling on the calculated channels' forward rate per second at 200, 300 and 400 °C": {"ωB97M-V": [-48.3, -38.7, -32.0], "PBE0-D3(BJ)": [-49.1, -39.4, -32.5], "r²SCAN-D4": [-51.4, -41.2, -34.1], "ωB97M(2)": [-47.9, -38.4, -31.7], "CCSD(T)": [-45.8, -36.6, -30.2]}}, "H2": {"fastest_at_400_°C": "H2 → 2 H", "log10 of a ceiling on the calculated channels' forward rate per second at 200, 300 and 400 °C": {"ωB97M-V": [-39.8, -31.6, -25.8], "PBE0-D3(BJ)": [-38.0, -30.1, -24.5], "r²SCAN-D4": [-39.4, -31.3, -25.6], "ωB97M(2)": [-39.8, -31.6, -25.8], "CCSD(T)": [-40.2, -31.9, -26.1]}}}}, "simulated_growth": {"about": "Simulated every 25 °C. Growth is the metal's atoms a nm² in the last cycle, and counts from 0.15. It's unlimited, as in chemical vapour deposition, if it's over 30 or if a dose of the precursor by itself still deposits over a quarter as much after 200 to 1,900 s of it, on the shared steps, which lack any traps or routes that this cycle's add. That deposit may then still be changing, by tenfold or more. What one reactant deposits otherwise is named at about that share, and etching is a net loss of the metal. Such rates assume an endless supply of gas. Self-limited growth needn't be saturated, since the cycle may clear the residues that stop a reactant by itself. A window is where growth is self-limited, the metal's share of the deposit is within 9 at.% of the film's, the precursor doesn't go on depositing with its residues, and no foreign solid is named. One is named only if it's favoured at the end of every dose (in unlimited growth, of the precursor's), among the elements and the incomplete set of compounds, nearly all binary, that were calculated. The face also has to hold over one atom a nm² of each of its foreign elements, even if only in whole ligands, so a solid may be favoured within a window too. Of several, the one that gains most for each of its atoms is named, though another may be more stable. Where the cycles swing, and no solid passes that test in all of them, one that passes it in over half of them is named. Wherever growth passed those tests as self-limited, up to five cycles were also run with the precursor's dose 100 times as long, and likewise with that of any co-reactant with Al or Zn. The precursor's part of a deposit is its metal, and that co-reactant's is all the rest. Unless that part was then under 4.5 atoms a nm², or under 7.5 times the usual growth, whole runs followed with the dose 10 and 100 times as long, and one that swings gives its mean. A rise from one length to the next is steep if each usual dose's length adds over 0.15 atoms a nm², and over a quarter of the usual growth. Growth doesn't count as self-limited where that part passes 45 atoms a nm² (80 for the precursor on a metal, with a co-reactant of Si or B, or with one of Al or Zn where the precursor alone deposits under 0.15) with or after a steep rise, even if it then levels off. Where the hundredfold dose gave under 45, but over 13.5 and over 22.5 times the usual growth, a dose 1,000 times as long was run too, which counts only if its own rise is steep. All those runs start from the clean face, which a longer dose can poison sooner, so a rise can be missed. The amounts are given up to 400 °C, and not for the further runs. All four functionals put every checked deposition from a halide, a carbonyl or RuO4 too far uphill, by about half of its enthalpy's mean size, so a lack of growth, or etching, may be false even where they agree.", "doubt": "The precursor's carbon has no sink in the model's main runs, so any that stays shuts the face, and limits the growth by assumption. A lack of deposition by the precursor alone, or a window's upper end, is therefore no sign that it's stable. In the other limit, if its carbon can also become graphite with no barrier, which may be too easy, the precursor alone first goes on depositing at 375 °C in rev-vdW-DF2. Only bare C atoms and chains become graphite, so any other fragments can jam the face, and delay that by over 100 K. RhO2 leaves as fast as its vapour pressure in the model allows at 350 to 400 °C in RPBE. That rate is an upper bound, and the pressure can be several powers of ten off, so any etching, onset or end of growth there is unsure. At 150 °C in optB88-vdW the cycles don't settle, but swing, and their mean is given. Such swings need the model's uniform layer, and may not be real. Up to 400 °C the film is etched as RhO2 in only some functionals (375 to 400 °C in RPBE), so that may be their error. At 375 °C that gas's vapour pressure is about 1e-17 Pa in rev-vdW-DF2, 1e-23 Pa in r²SCAN+rVV10, 1e-18 Pa in optB88-vdW and 1e-5 Pa in RPBE.", "rev-vdW-DF2": {"outcomes": {"50 to 150 °C": "no growth of Rh", "175 to 650 °C": "self-limited growth"}, "°C": [100, 150, 200, 250, 300, 350, 400], "Rh in a cycle": [0, 0, 1.1, 1.4, 1.4, 1.4, 1.3], "Rh from the precursor alone, with no sink for its carbon": [0, 0, 0, 0, 0, 0, 0], "Rh from the precursor alone, if its residues can form solids, and its carbon graphite, with no barrier": [0, 0, 0, 0, 0, 0, 1.6], "C left in broken ligands by its first dose": [8.2, 8.2, 9.7, 18, 18, 18, 17], "at_150_°C_where_the_cycles_give_no_growth": {"left_on_each_nm2": {"CCHC*": 5.3, "O*": 0.14, "CCHCHCHCCHCHC*": 0.1}}}, "r²SCAN+rVV10": {"outcomes": {"50 °C": "no growth of Rh, with solid Rh2O3 favoured", "75 to 150 °C": "no growth of Rh", "175 to 650 °C": "self-limited growth"}, "°C": [100, 150, 200, 250, 300, 350, 400], "Rh in a cycle": [0, 0, 1.1, 1.4, 1.4, 1.4, 1.4], "Rh from the precursor alone, with no sink for its carbon": [0, 0, 0, 0, 0, 0, 0], "Rh from the precursor alone, if its residues can form solids, and its carbon graphite, with no barrier": [0, 0, 0, 0, 0, 0, 0.73], "C left in broken ligands by its first dose": [8.3, 8.7, 10, 18, 18, 18, 18], "at_150_°C_where_the_cycles_give_no_growth": {"left_on_each_nm2": {"CCHC*": 2.2, "H*": 1.5, "CHCHC*": 1.2, "O*": 1.1}, "most_limiting_step": "None was confirmed. Making H2* → H2(g) ten times faster both ways raises the growth a few cycles later from 2.4e-06 to 1e-05, the most of 53 tried that pile up no residue, but that gain fades. Over the last 20 of 200 more cycles the mean growth is about 0 with that haste, and about 0 without. No other step was followed so long."}}, "optB88-vdW": {"outcomes": {"50 to 125 °C": "no growth of Rh", "150 to 650 °C": "self-limited growth"}, "°C": [100, 150, 200, 250, 300, 350, 400], "Rh in a cycle": [0.01, 0.5, 1.1, 1.4, 1.4, 1.4, 1.4], "Rh from the precursor alone, with no sink for its carbon": [0, 0, 0.023, 0, 0, 0, 0], "Rh from the precursor alone, if its residues can form solids, and its carbon graphite, with no barrier": [0, 0, 0.023, 0, 0, 0.0087, 0.7], "where_the_layer_swings_from_cycle_to_cycle_so_that_the_last_ones'_mean_is_given": "150 °C", "C left in broken ligands by its first dose": [8.4, 8.6, 9.2, 18, 18, 18, 18], "at_125_°C_where_the_cycles_give_no_growth": {"left_on_each_nm2": {"CCHC*": 2.8, "O*": 2.6, "CHCHC*": 0.94, "CCHCHCHCCHCHC*": 0.69}, "most_limiting_step": "None was found within a few cycles, but making CCHCHCHCCHCHC* → CHCHCHC* + CCHCHC* ten times faster both ways helps later. Over the last 20 of 200 more cycles the mean growth is 0.14 with that haste, and 0.041 without. No other step was followed so long."}}, "RPBE": {"outcomes": {"50 to 350 °C": "no growth of Rh", "375 to 650 °C": "etching"}, "°C": [100, 150, 200, 250, 300, 350, 400], "Rh in a cycle": [0, 0, 0, 0, 0, -0.073, -1.5], "Rh from the precursor alone, with no sink for its carbon": [0, 0, 0, 0, 0, 0, 0], "Rh from the precursor alone, if its residues can form solids, and its carbon graphite, with no barrier": [0, 0, 0, 0, 0, 0, 0], "C left in broken ligands by its first dose": [0, 0, 0, 0, 0, 0, 0], "at_350_°C_where_the_cycles_give_no_growth": {"left_on_each_nm2": {}}}, "rev-vdW-DF2, if every adsorbate crowds every other": {"50 to 100 °C": "no growth of Rh, with solid RhO2 favoured", "125 to 175 °C": "no growth of Rh, with solid C favoured", "200 to 275 °C": "self-limited growth, with solid C favoured", "300 to 650 °C": "self-limited growth"}}, "one_simulated_cycle": {"about": "Cycle 3 of rev-vdW-DF2's simulation at 300 °C, on each nm². Only the largest amounts are given.", "doses": [{"dose": "Rh(cod)Cp", "gases_given_off_less_taken_up": {"H2(g)": 6.9, "Rh(cod)Cp(g)": -1.4, "CpH(g)": 0.014}, "left_after_its_purge": {"CCHCHC*": 2.8, "CCHCHCHC*": 1.4}}, {"dose": "O2", "gases_given_off_less_taken_up": {"O2(g)": -27, "CO2(g)": 18, "H2O(g)": 3.9, "H2(g)": 0.91}, "left_after_its_purge": {"O*": 14}}, {"dose": "H2", "gases_given_off_less_taken_up": {"H2(g)": -14, "H2O(g)": 14}, "left_after_its_purge": {}}]}, "simulated_window_up_to_400_°C": {"rev-vdW-DF2": "175 to 400 °C", "r²SCAN+rVV10": "175 to 400 °C", "optB88-vdW": "150 to 400 °C", "RPBE": "none", "agreement": "The functionals disagree on whether there is one.", "rev-vdW-DF2, if every adsorbate crowds every other": "300 to 400 °C", "rev-vdW-DF2, if the steps whose tops weren't found have no barrier": "175 to 400 °C", "what the precursor's own deposition leaves of each window if its carbon can also become graphite with no barrier": {"rev-vdW-DF2": "175 to 350 °C", "r²SCAN+rVV10": "175 to 375 °C", "optB88-vdW": "150 to 375 °C"}, "caveat": "Within rev-vdW-DF2's window, a long dose of the precursor by itself favours solid C. It might go on decomposing on that solid, which the model can't show, so a real window may end far lower.", "solids_within_a_cycle": "At 300 °C rev-vdW-DF2 favours solid C after Rh(cod)Cp, by 0.87 eV an atom; and RhO2 after O2, by 0.40 eV an atom. The model keeps such atoms on top, for another dose to remove, so a real film may be less pure, or that solid."}}